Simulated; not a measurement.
{"formula": "SrAl2Si2", "space_group": "P6_3/mmc", "property": "Bader charges", "method": {"name": "r²SCAN, with Bader's analysis of the density", "program": "our DFT code", "known_error": "In our tests on over 100 crystals, our DFT code's and VASP's mean charges of an element differed by 0.01 e in the median, and by about 0.3 e at most, in perchlorates, where our DFT code's match a calculation with all the electrons."}, "notes": ["A Bader charge is not an oxidation state: in a salt it's usually smaller, and in an alloy it also counts how the atoms share the space.", "Our own script averages the atoms' charges, and gives any maximum of the density on a bond between two like atoms of a non-metal or metalloid to those atoms.", "Electrons between the atoms, as in an electride, count as an atom's unless the density has a maximum there."], "caution": "The crystal's structure or ground state is in some doubt; see the notes after the results.", "structure": {"cell": {"a": 4.187, "c": 14.917}, "sites": [["Sr", "2b", 0, 0, 0.25], ["Al", "4f", "1/3", "2/3", 0.0624], ["Si", "4f", "1/3", "2/3", 0.6105]], "relaxed_in": "r²SCAN", "starting_structure": "a calculated one from the Alexandria database"}, "values": {"mean_charges_e": {"Sr": 1.38, "Al": 1.82, "Si": -2.51}, "mean_basin_volumes_Å3": {"Sr": 20.1, "Al": 8.8, "Si": 37.7}}, "ground_state": {"method": "r²SCAN", "program": "our DFT code", "energy_above_hull_meV_per_atom": 22, "magnetic_order": "none"}, "notes_on_the_results": {"notes": ["The remaining notes are on the crystal's structure and ground state.", "The crystal lies 22 meV per atom above another structure of this formula, one from the Materials Project in space group P-3m1.", "The ground state's bands, in r²SCAN, touch or overlap only slightly, and that functional can close a real gap."]}, "run_times": {"this_property": ["Our DFT code, r²SCAN single point with Bader charges (10 atoms, 576 k-points): 21 s on 4 vCPUs (Intel Xeon)."]}}